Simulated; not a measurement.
{"film": "amorphous InGaZnO₄ of low density (5.53 g/cm³)", "defect": "one added H", "method": "Plane-wave PAW DFT in VASP 6.6.1, with the potentials In_d, Ga_d_GW, Zn, O and H, at 450 eV, in a periodic amorphous cell of about 72 metal atoms, made self-consistent at the one k-point (¼, ¼, ¼). Each run begins with a rough one in PBEsol, which in a charged cell gives a BRMIX warning, as it starts from neutral atoms. Every run is a single point at a structure that r²SCAN relaxed in our DFT code, in a cell that a learned potential had quenched. A defect's structure is a minimum from a search about one site. It needn't be the lowest there, nor its charge the stable one. The cell has one defect for about 100 O, and a uniform background cancels any charge. Its O are matched to the perfect film's by the least movement, which also names any vacant site, and a distance from the defect is from the nearest of that site and its H. r²SCAN and LAK are meta-GGAs, and HSE06 is a screened hybrid. A shift is a core electron's binding energy, as XPS sees it, less its element's mean in the perfect cell. An initial-state shift has no hole, and is that of the depth of r²SCAN's 1s level, for the metals too. A shift with the hole comes from the cost in total energy of taking an electron from one atom's O 1s, In 3d, Ga 2p or Zn 2p shell and out of the cell, while the valence electrons relax, without spin, and the atoms and the other core electrons are held. That cost less the 1s level's depth is set against its mean over eight O, or two atoms of that metal, drawn at random from the perfect cell, and the difference is added to the initial-state shift. A defect's cell is aligned with the perfect one on the levels of the half of the atoms that lie furthest from the defect. The atoms described are any hydroxyl's O, the nearest metal to any H on metal and, where electrons are trapped, the nearby metal or pair of metals whose spheres gain most s electrons in r²SCAN. Beside an H, those must also match the metals that hold the electrons in our DFT code. If that leaves no O or no metal, the most changed one is added, which is that within 4 Å whose 1s level the defect moves most, up or down. In, Ga and Zn count as bonded to O within 2.65, 2.35 and 2.5 Å, and to H within 2.45, 2.2 and 2.25, and H to O within 1.3.", "film's_making": "The film is modelled by 8 cubic, periodic and stoichiometric cells of 168 atoms, with no surface and no hydrogen of their own. A learned potential cooled each from a melt, at 10 K/ps from 1,900 to 700 K, in a swollen box that it then released, which left it less dense, with wider voids. r²SCAN relaxed the cells to zero pressure, though a cube keeps a shear stress of about 1 GPa, and aged them: it put a vacancy (neutral, and +2) or a proton at each O, or a hydride beside each metal atom, relaxed, undid that and relaxed again, and kept any form that was over 0.04 eV lower with no O–O or metal–metal bond. A wider search can still find lower ones. A sputtered or ALD film isn't made so, and its structure may differ.", "known_errors": "An initial-state shift can have the wrong sign beside a defect: in our first 450 or so defects, r²SCAN's hole added 0.4 to 1.0 eV at a hydroxyl, and took 0.3 to 1.0 eV from a metal with trapped electrons, 0.2 ± 0.1 from a hydride's metal and 0.1 ± 0.2 from an O beside a vacancy. Beside a charged defect that was alone, with no free carriers, the shifts would be roughly 0.2 eV higher for each positive charge and lower for each negative one, which can be 100% of them, and that isn't added. The few drawn atoms leave the zero of the shifts with a hole unsure by about 0.04 eV, or 8% of a shift of 0.5 eV. In five defects' cells, a cutoff of 600 eV or four k-points moved r²SCAN's shifts by at most 0.01 eV, or 2% of their mean size. Between gases, such shifts were within about 5% of those of PySCF with all electrons, though each metal had only two or three gases. No larger cell was tried, and no second code has repeated a film.", "lab_check": "Against hydroxyls' measured O 1s shifts in eight crystalline hydroxides and oxyhydroxides, r²SCAN's were 14% (0.16 eV) off on average, mostly too small, which passes our bar of 25%. LAK's and HSE06's were 12% off. In amorphous InGaZnO₄, ZnGa₂O₄ and ZnAl₂O₄, seven separations of O 1s from a metal's line, less the same in that metal's own oxide, were 92% (0.23 eV) off in r²SCAN, which misses that bar, though the sources themselves scatter by 0.1 to 0.3 eV. The shifts of metal–metal bonds in GaSe and InSe had the right sign and were 33% too small, but are too few for a test. No shift at a vacancy or a hydride was checked.", "series": "XPS shifts: added H atoms in amorphous InGaZnO₄ of low density (5.53 g/cm³)", "cell": {"name": "cell 5, site 101, from a later search", "atoms_with_no_defect": "In24 Ga24 Zn24 O96", "side_Å": 13.09, "film's_density_g/cm³": 5.53}, "charge": "+1", "hydrogen_is": "a hydroxyl", "atoms_within_4_Å_of_the_defect_or_described_below,_by_their_numbers_in_this_cell,_xyz_in_Å": "H 168: 0.00 0.00 0.00; O 112: 0.43 -0.75 -0.49; O 166: -0.75 1.42 0.88; Ga 36: 0.84 0.02 -2.18; Zn 52: -1.29 -2.01 -0.42; Zn 62: 1.15 -1.97 1.06; Zn 59: 0.02 2.41 -0.76; O 97: -0.63 1.26 -2.25; O 141: -0.74 -2.33 1.35; Ga 43: -0.16 1.07 2.64; O 110: 1.79 1.63 -1.61; O 77: -2.42 -1.12 -1.70; O 120: 1.74 1.72 2.18; O 73: 2.79 -1.28 1.64; O 157: 0.83 -0.28 3.51; Zn 53: -2.52 0.98 -2.49; O 158: 2.61 -0.66 -2.59; O 104: 0.07 -0.97 -3.63; Zn 57: -1.80 2.91 1.59; Ga 39: 2.55 0.15 2.78; O 145: -1.98 0.44 3.42", "atoms": [{"line": "O 1s of atom 112", "is": "a hydroxyl's O", "neighbours_(and_how_many_O_each_metal_has)": "Ga at 1.90 Å (5 O), Zn at 2.10 Å (4 O), Zn at 2.13 Å (4 O); H at 0.993 Å", "from_the_defect_Å": 0.99, "in_the_perfect_film": "Ga at 1.83 Å (5 O), Zn at 1.96 Å (4 O), Zn at 2.03 Å (4 O), Zn at 2.23 Å (4 O)", "moved_from_there_Å": 0.61, "initial-state_shift_in_r²SCAN_eV": 0.98, "of_which_the_change_from_the_perfect_film_eV": 1.45, "shift_with_the_hole_eV": {"r²SCAN": 1.59, "LAK": 1.69, "HSE06": 1.61}}, {"line": "Zn 2p of atom 62", "is": "the most changed metal within 4 Å", "neighbours": "O at 1.87, 1.94, 2.09 and 2.10 Å; nearest metal Zn at 2.85 Å", "from_the_defect_Å": 2.52, "in_the_perfect_film": "O at 1.90, 1.96, 1.98 and 2.06 Å; nearest metal Zn at 2.73 Å", "moved_from_there_Å": 0.32, "initial-state_shift_in_r²SCAN_eV": 0.39, "of_which_the_change_from_the_perfect_film_eV": 0.63, "shift_with_the_hole_eV": {"r²SCAN": 0.42, "LAK": 0.41, "HSE06": 0.44}}], "other_atoms_within_4_Å": {"columns": "the atom (and its neighbours), its distance from the defect in Å, its initial-state shift in r²SCAN, and the change in that from the perfect film, in eV", "rows": ["O 166 (GaZn2, was GaZn3) 1.83 -0.27 -0.63", "Ga 36 (5 O) 2.34 0.00 0.36", "Zn 52 (4 O) 2.42 0.50 0.53", "Zn 59 (5 O) 2.53 -0.09 -0.22", "O 97 (GaZn3) 2.66 -0.67 0.05", "O 141 (InZn2) 2.79 -0.11 0.60", "Ga 43 (5 O) 2.86 0.00 -0.15", "O 110 (InGa2Zn) 2.90 0.04 -0.11", "O 77 (InZn3) 3.16 0.56 0.15", "O 120 (Ga3) 3.27 -0.15 -0.04", "O 73 (GaZn2) 3.48 0.11 0.11", "O 157 (Ga2Zn) 3.62 0.23 0.10", "Zn 53 (5 O) 3.67 -0.13 0.16", "O 158 (InGa2) 3.74 0.21 0.13", "O 104 (GaZn3) 3.76 0.17 0.23", "Zn 57 (4 O) 3.77 0.23 -0.21", "Ga 39 (4 O) 3.78 0.05 0.02", "O 145 (InGaZn2) 3.98 -0.04 -0.06"]}, "initial-state_shifts_in_r²SCAN_of_the_cell's_95_O_other_than_a_hydroxyl's": {"mean_change_from_the_perfect_film_of_the_11_within_4_Å_eV": 0.05, "greatest_eV": {"here": 0.94, "at_the_same_sites_in_the_perfect_film": 0.98}, "number_over_+0.8_eV": {"here": 5, "at_the_same_sites_in_the_perfect_film": 4}}, "rough_addition_to_the_shifts_beside_the_defect_if_it_were_alone,_with_no_background_or_free_carriers,_as_a_point_charge_in_the_film's_calculated_static_permittivity_eV": 0.23, "mean_seconds_for_one_hole_on_16_vCPUs,_with_the_last_two_starting_from_r²SCAN's_orbitals": {"the start in PBEsol": 408, "r²SCAN": 620, "LAK": 654, "HSE06": 2541}, "run_times": ["r²SCAN ground state, with core levels and field gradients, in VASP, 2 runs (168 to 169 atoms): 562 to 653 s each on 16 vCPUs (AMD EPYC, Intel Xeon).", "single points with a core hole in r²SCAN, then LAK, then HSE06, in VASP, 2 runs (169 atoms): 3,116 to 5,331 s each on 16 vCPUs (AMD EPYC, Intel Xeon).", "LAK ground state, with core levels and field gradients, in VASP (169 atoms): 798 s on 16 vCPUs (Intel Xeon).", "HSE06 ground state, with core levels and field gradients, in VASP (169 atoms): 3,733 s on 16 vCPUs (AMD EPYC)."]}